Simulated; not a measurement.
{"formula": "BaAg2SnSeS3", "space_group": "P1", "property": "point defect", "of": {"defect": "F on Se's site"}, "method": {"name": "r²SCAN+rVV10 supercell at one k-point, searched from several starting structures in PBEsol, corrected for its size, and set against HSE06's band edges", "program": "VASP 6.6.1, with our DFT code for the band edges and the permittivity, and pydefect 0.10.1 for the correction"}, "notes": ["Charges from +1 to −1 were calculated, in a supercell of 48 atoms whose images lie 10.9 Å apart. There, at one mean-value k-point, away from Γ, VASP relaxed twelve defect structures with PBEsol, and then, with r²SCAN+rVV10, the best at each charge that the defect held. A relaxation stops, often at its first step in the second functional, once it is predicted to gain under 4 meV more in the first or 8 meV in the second, and that gain is counted. One that runs out of steps may have up to 50 meV left. The size correction (after Kumagai and Oba) uses a static permittivity of 10.1 to 14.6 by axis.", "F₂ is taken as no richer than at 1000 K and 1 bar, and all else is at 0 K.", "Only the nearest neighbours are listed, so longer bonds may be left out.", "The remaining notes are on the crystal's structure and ground state.", "r²SCAN+rVV10 puts Cu's and Ag's filled d levels too high, so such a compound's gap is typically 0.6 to 1.1 eV too narrow, and can close."], "structure": {"cell": {"a": 6.4, "b": 6.44, "c": 6.487, "alpha": 115.2, "beta": 111.86, "gamma": 101.19}, "sites": [["Ag", "1a", 0, 0, 0], ["Ag", "1a", 0.3861, 0.356, 1.0005], ["Ba", "1a", 0.7019, 0.1931, 0.512], ["Sn", "1a", 0.1956, 0.6853, 0.4907], ["Se", "1a", 0.2312, 0.7214, 0.9069], ["S", "1a", 0.1741, 0.0612, 0.5101], ["S", "1a", 0.5612, 0.6531, 0.4849], ["S", "1a", 0.8306, 0.3162, 0.105]], "relaxed_in": "r²SCAN+rVV10", "starting_structure": "a calculated one from the Open Quantum Materials Database"}, "values": {"host_band_gap_eV": 1.21, "stable_charges": [1, -1], "transition_levels": [{"charges": "+1/-1", "above_valence_band_eV": 0.3, "below_conduction_band_eV": 0.91}], "formation_energy_with_fermi_level_at_valence_band_top_eV": {"+1": 1.64, "-1": 2.23}, "formation_energy_with_fermi_level_in_mid_gap_eV": 1.63, "growth_for_these_energies": {"favours_the_defect": "most", "chemical_potentials_from_elements_at_0_K_eV": {"F": -4.13, "Se": -0.37}, "in_equilibrium_with": ["elemental Ag", "solid BaAg₂SnS₄ from the Materials Project", "solid BaAg₂SnSe₄ from the Materials Project", "solid Ag₂Se from the Materials Project", "solid AgSnSe₂ from the Materials Project", "solid Ba₂SnS₃F₂ from the Materials Project"]}}, "ground_state": {"method": "r²SCAN+rVV10", "program": "our DFT code", "energy_above_hull_meV_per_atom": 4, "magnetic_order": "none"}, "notes_on_the_results": {"notes": ["Aligned by the mean electrostatic potential, HSE06's valence-band top lies 0.37 eV below r²SCAN+rVV10's, and its conduction-band bottom 0.21 eV above r²SCAN+rVV10's, whose gap is 0.63 eV with the supercell's settings. These values leave out spin–orbit coupling, which hardly changes the ground state's gap. Unless it is said below, a deep level stays put while those edges move, so its depth changes by that edge's shift.", "The level (+1/−1) takes more than one electron at once (negative U), and there the charge 0 lies 0.25 eV higher by a hydrogen-like estimate.", "At a charge of +1, it has 1 Sn at 2.02 Å and 1 Ba at 2.77 Å, where Se had 1 Sn at 2.53 Å, 2 Ag at 2.56 to 2.93 Å and 2 Ba at 3.35 Å (of which 2 Ag are now 3.03 to 3.27 Å away and 1 Ba is now 4.21 Å away), and lies 0.9 Å off the site. At a charge of −1, it has 1 Sn at 2.28 Å, 2 Ag at 2.46 to 3.06 Å and 1 Ba at 2.65 Å, where Se had 1 Sn at 2.53 Å, 2 Ag at 2.56 to 2.93 Å and 2 Ba at 3.35 Å (of which 1 Ba is now 3.78 Å away and 1 Sn is now 3.39 Å away), and lies 1.6 Å off the site.", "These energies put the crystal 4 meV per atom above its competing phases of other formulas, which is within the functional's error, so it is taken as level with them, which narrows the chemical potentials' range or fixes them."], "on_the_method": {"known_error": "Twenty donors' levels were 0.15 eV from measured ones on average, but the seven deeper than 0.1 eV were 0.4 off and the worst 1.4; formation energies were 0.5 eV off for Schottky and Frenkel pairs, nearly all in halides, and a like calculation of neutral oxygen vacancies was 0.8 eV off."}}, "run_times": {"this_property": ["Our DFT code, r²SCAN single point (8 atoms, 4×4×4 k-mesh): 13 s on 4 vCPUs (AMD EPYC).", "Our DFT code, r²SCAN single point (8 atoms, 6×6×6 k-mesh): 13 s on 16 vCPUs (AMD EPYC).", "Our DFT code, r²SCAN single point with band energies (8 atoms, 5×5×5 k-mesh, bands at 373 k-points): 24 s on 16 vCPUs (AMD EPYC).", "Our DFT code, r²SCAN single point with band energies, 2 runs (8 atoms, 5×5×5 k-mesh): 21 s (bands at 15 k-points) and 25 s (bands at 30 k-points) on 4 vCPUs (AMD EPYC).", "Our DFT code, HSE06 single point with band energies (8 atoms, 100 k-points, bands at 2 k-points): 5.1 min on 16 vCPUs (AMD EPYC).", "Our DFT code, r²SCAN single point with band energies (8 atoms, 5×5×5 k-mesh, bands at 4 k-points): 26 s on 4 vCPUs (AMD EPYC).", "Our DFT code, r²SCAN DFPT Γ-point phonons, permittivity and Born charges with their ground state (8 atoms, 5×5×5 k-mesh, further k-points of its own for the field's response): 73 s on 16 vCPUs (AMD EPYC).", "pydefect, finite-size charge corrections, 11 runs: 2 to 4 s each on 4 vCPUs (AMD EPYC), summing to 27 s.", "Its runs, timed or not, include those on the perfect crystal, and any on an element, but not those behind its hull of competing phases."]}}